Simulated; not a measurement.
{"formula": "AgCu2F5", "space_group": "P2_1/m", "property": "electric field gradients and quadrupole couplings", "method": {"name": "r²SCAN+U (U = 3 eV on Cu)", "program": "dft", "known_error": "In our tests on 74 crystals, none a known magnet or with a U, 83 quadrupole couplings lay typically 10% from the measured ones, but small ones can be far off, and in four salts with nearly degenerate d orbitals Fe's Mössbauer splittings were mostly 1.6 to 3 times too large."}, "notes": ["The gradients are for atoms at rest. Vzz is the tensor's principal value of largest size. A coupling is the size of eQVzz/h, for the isotope's tabulated quadrupole moment Q (Stone, IAEA, INDC(NDS)-0833, 2021). A site's number counts its element's sites in the structure's order.", "The gradients are those of the magnetic state, whose order, uneven filling of the orbitals or slight distortion can give a site a gradient or an asymmetry that the structure's symmetry forbids. Where it makes a site's atoms differ, the largest is given. An NQR line leaves out the hyperfine field of that order, which would split it.", "The remaining notes are on the crystal's structure and ground state.", "In our tests on five chlorides and bromides, the gap in r²SCAN with a U was up to 1.5 eV too narrow. We have tested no fluoride, whose gap may be several eV too narrow.", "r²SCAN+U can choose the wrong magnetic order, or give one to a crystal that really has none.", "Where Cu is beyond divalent, the gap and the moments can be false: r²SCAN with a U gave both to LaCuO₃, whose films are paramagnetic metals (Wang et al., arXiv:2504.07369, 2025).", "With a U, an order of the d orbitals can distort a crystal far more than it really does."], "caution": "Some of these results are doubtful; see the notes after them.", "values": {"sites": {"Ag": {"Vzz_1e21_V_per_m2": 2.79, "asymmetry": 0.17}, "Cu": {"Vzz_1e21_V_per_m2": -22.2, "asymmetry": 0.58, "Vzz_axis": "at 87° to its shortest bond (to F)", "isotope": "63Cu", "quadrupole_coupling_size_MHz": 118, "highest_NQR_line_MHz": 62.3}, "F1": {"Vzz_1e21_V_per_m2": 9.18, "asymmetry": 0.67}, "F2": {"Vzz_1e21_V_per_m2": -6.37, "asymmetry": 0.59}, "F3": {"Vzz_1e21_V_per_m2": 9.69, "asymmetry": 0.84}}}, "structure": {"cell": {"a": 3.143, "b": 12.121, "c": 5.374, "beta": 101.91}, "sites": [["Ag", "2e", 0.1332, 0.25, 0.1098], ["Cu", "4f", 0.1515, 0.599, 0.3811], ["F", "2e", 0.794, 0.25, 0.4924], ["F", "4f", 0.1618, 0.0642, 0.3561], ["F", "4f", 0.4924, 0.6266, 0.1409]], "relaxed_in": "r²SCAN+U (U = 3 eV on Cu)", "starting_structure": "a calculated one from the Alexandria database"}, "ground_state": {"method": "r²SCAN+U", "program": "dft", "energy_above_hull_meV_per_atom": 40, "magnetic_order": "antiferromagnetic"}, "notes_on_the_results": {"notes": ["By Löwdin's projections, Cu's d orbitals hold 9.17 electrons, and dxy + dx²−y² − (dxz + dyz)/2 − dz² is −0.74, with z along the axis of Vzz. These counts move charge from anions to cations, so they compare only between sites with like neighbours, and to about 0.03 electron. A positive imbalance makes Vzz more positive, but uneven p orbitals, which aren't counted, often outweigh it.", "Where the asymmetry is near 1, Vzz's sign and axis say little.", "The remaining notes are on the crystal's structure and ground state.", "The crystal's relaxation began in space group Cmcm with 16 atoms in the primitive cell, and didn't keep that symmetry.", "The electrons with a U may settle in several states, and this is the lowest that a search found in this cell."]}, "run_times": {"this_property": ["r²SCAN+U single point with electric field gradients (32 atoms, 96 k-points, spin-polarised): 2.5 min on 16 vCPUs (AMD EPYC).", "r²SCAN+U single point (32 atoms, 96 k-points, spin-polarised): 2.4 min on 16 vCPUs (AMD EPYC).", "Together these used 79 vCPU-minutes."]}}